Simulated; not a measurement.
{"formula": "YbAuIn", "space_group": "P-62m", "property": "dilute substitutional solute", "of": {"solute": "Al"}, "method": {"name": "r²SCAN supercell, relaxed in a fixed cell and corrected for its strain", "program": "dft", "known_error": "In pure non-magnetic metals, plain r²SCAN missed 22 measured heats of solution by 0.13 eV on average and up to 0.5, 32 changes of volume by 0.6 Å³ and up to 3.8, with transition metals' the worst, and 18 bindings with a vacancy by 0.07 eV and up to 0.2, and all three heats at saturation were 0.3 to 0.7 eV too high; no compound was checked."}, "notes": ["One atom of Al took the place of one of In or Au or Yb in a supercell of 54 atoms that repeats every 11.1 Å, and the atoms were relaxed in the fixed cell. Each of four unlike sites was calculated.", "An element's sites are numbered in the order in which the structure lists them.", "The values leave out spin–orbit coupling.", "The remaining notes are on the crystal's structure and ground state.", "r²SCAN binds trivalent Yb too weakly, by about 0.6 eV for each Yb atom beyond its usual error, and divalent YbCl₂ by 0.4, in our tests against measurement. It also puts Yb's filled 4f levels too high, which narrows the gap of a compound of divalent Yb or closes it."], "caution": "The crystal's structure or ground state is in some doubt; see the notes after the results.", "values": {"replaces": "In", "heat_of_solution_from_its_element_eV": -0.41, "chemical_potential_of_the_replaced_atom_for_that_heat_from_its_element_eV": -0.51, "heat_of_solution_at_saturation_eV": 0.14, "change_of_volume_Å3_per_solute_atom": -6.9}, "structure": {"cell": {"a": 7.733, "c": 3.998}, "sites": [["Yb", "3f", 0.4061, 0, 0], ["Au", "1a", 0, 0, 0], ["Au", "2d", "1/3", "2/3", 0.5], ["In", "3g", 0.7397, 0, 0.5]], "relaxed_in": "r²SCAN", "starting_structure": "a measured one from the Crystallography Open Database"}, "ground_state": {"method": "r²SCAN", "program": "dft", "energy_above_hull_meV_per_atom": 0, "magnetic_order": "none"}, "notes_on_the_results": {"notes": ["Its heat of solution on In is −0.41 eV, counted from fcc Al (space group Fm-3m), so dissolving it gives off heat. That is for the growth of the host that favours the solute most, with a chemical potential, counted from the element at 0 K, of −0.51 eV for In, in equilibrium with solid Yb₃Au₃In (structure by analogy). The heat would be −0.15 eV on Au1, 0.00 eV on Au2 and 0.36 eV on Yb, in the growth that favours each. So those differences needn't be site preferences. The Al prefers the site of In to that of Au1 by 0.26 eV where the host is grown poorest in In, the site of In to that of Au1 by 0.25 eV where it is poorest in Au, and the site of In to that of Yb by 0.50 eV where it is poorest in Yb. At saturation the heat on In is 0.14 eV, with chemical potentials, counted from the elements at 0 K, of −0.36 eV for Al and −0.31 eV for In, in equilibrium with solid YbAuAl from the Materials Project. The higher the heat at saturation, the less dissolves.", "With the Al on In, relaxing moves the nearest atoms: 4 Au by 0.15 Å inwards on average; 2 Yb by 0.02 Å inwards. The Al ends 0.02 Å off the site, and as nearest neighbours has 4 Au at 2.65 to 2.78 Å and 2 Yb at 3.26 Å. By the cell's stress and the host's bulk modulus, each atom of Al would shrink the crystal by 6.9 Å³, or 30% of a mean atom's volume. This state has no moments, and no run started with one on the solute.", "On Au1 the Al would change the volume by +1.1 Å³, and has 6 In at 2.83 Å and 3 Yb at 3.16 Å. On Au2 it would change the volume by +1.2 Å³, and has 3 In at 2.84 Å and 6 Yb at 3.15 Å. On Yb it would change the volume by −10.5 Å³, and has 5 Au at 2.85 to 2.93 Å and 6 In at 3.32 to 3.36 Å.", "No site between the atoms was calculated. Each cell was relaxed again after the Al had been pushed 0.3 Å off its place, so that no symmetry could hold it. That gained no more than 0.02 eV. A lower form may still have been missed. Zero-point motion and the entropy of vibrations are left out.", "The remaining notes are on the crystal's structure and ground state.", "Learned potentials relaxed some other structures of this formula and put them higher, and DFT didn't calculate them, so one may still be lower.", "Spin–orbit coupling takes the ground state's density of states at the Fermi level from 0.95 to 1.69 per eV per atom. So large a change may come from a sharp peak, and is then unreliable."]}, "run_times": {"this_property": ["Choice of a supercell: 2 s on 16 vCPUs (Intel Xeon).", "r²SCAN single point, 11 runs: from 49 s (9 atoms, 1,050 k-points) to 4.7 min (54 atoms, 175 k-points) on 16 vCPUs, summing to 23 min.", "r²SCAN relaxation in a fixed cell, 12 runs (54 atoms, 3×3×3 k-mesh): from 32 s (3 steps) to 2.8 min (5 steps) on 16 vCPUs, summing to 16 min.", "Together these used 10 vCPU-hours.", "Its runs, timed or not, include those on the perfect crystal, but not any shared ones behind its elements' energies and its competing phases."]}}